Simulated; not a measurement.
{"subject": "Diffusion of one Pb adatom on monolayer MoS₂", "series": ["Adatoms on monolayer MoS₂, in which the adatom changes", "Pb adatoms on free-standing monolayers, in which the monolayer changes"], "substrate": "The cell has Mo₁₆S₃₂ and one adatom, in 12.69 × 12.69 Å at 60°, and is 18.6 Å high. The sheet is free-standing, with no atom held, and its unstrained r²SCAN+rVV10 lattice constant is 3.172 Å. The clean slab was relaxed in each semilocal method, also from one random shake, which found nothing lower by over 0.02 eV.", "method": {"r²SCAN+rVV10": "Plane-wave PAW in the DFT code, with a cutoff of 450 eV (the middle of a smooth one), 2 × 2 k-points centred on Γ, Gaussian smearing of 0.01 eV extrapolated to zero, and a dipole correction. Spin is collinear, with a free moment. Each site and saddle is converged to 0.03 eV/Å on DFT's own forces, and each saddle's DFT curvature along its path is negative or nearly zero, unless a doubt says otherwise. Forces had an SCF tolerance of 1e-6 eV an atom, which is looser than the default. Each energy had the default, and the program's search for lower electronic states.", "rev-vdW-DF2": "Converged in the same way at its own lattice constant (-0.1%), with a cutoff of 420 eV. Its points began at r²SCAN+rVV10's, and it had no search of its own for other sites or paths.", "PBEsol": "Converged in the same way at its own lattice constant (-1.0%), with a cutoff of 420 eV. Its points began at r²SCAN+rVV10's, and it had no search of its own for other sites or paths.", "HSE06+D3(BJ)": "Single points on r²SCAN+rVV10's structures, at 420 eV, with the search for lower electronic states. D3 has its published weights, under which its coefficients can jump along a path, so the barriers are HSE06's without it. Only each route's highest saddle was repeated.", "search": "The learned potential PET-MAD-S v1.6.0, corrected to this case's 24 r²SCAN+rVV10 points, proposed the structures. From 6 unlike places it found 1 site and traced 1 path between sites. Exchange with the surface's atoms isn't covered. Every energy here is DFT's, but which sites a saddle joins, and the stability of each point in other directions, rest on that corrected potential.", "left_out": "The energies have no zero-point or thermal part, and no spin–orbit coupling. The cell is neutral, and the surface has no defects but those named."}, "known_errors": ["Against 87 measured barriers on flat faces, mostly of metals, r²SCAN+rVV10's median error is 26% (0.08 eV), more often too high than too low, which misses our mark of 20%. Between cases that share an adatom or a substrate and differ by over 0.1 eV, it has the right order in 169 of 186 pairs, with a mean error of 47% of the mean difference. The measurements have errors too, and those of different laboratories sometimes differ severalfold. Only 9 of them aren't on metals (Ge(001), Si(001), TiO2(110), graphene), and there the median error is 31% (0.09 eV), or 26% in PBEsol.", "Against 26 measured adsorption energies of metal atoms, nearly all on metals, r²SCAN+rVV10's median error is 26% (0.53 eV; always guessing the measured median gives 15%), and it binds too strongly in 21. That misses our mark of 10%.", "A harder search from other starts, begun on another potential, was made for 10 random cases of this sort. It changed 1 of 8 barriers by over 0.03 eV (+0.03 eV), and 1 more had a value in only one of the searches. Rearranged structures are only met by chance, and it met one over 0.1 eV below the usual search's lowest in none of those cases. In one its lowest site was 0.4 eV (15%) higher.", "In 5 random cases on sheets, a wider cell changed barriers by a mean of 0.01 eV (2% of their mean size) and at most 0.02 eV, and adsorption energies by a mean of 0.03 eV (1% of their mean size) and at most 0.08 eV. In 1 case the larger cell gave no barrier."], "meanings": "An adsorption energy is from the clean slab and the free atom, and is negative where the atom binds. A barrier for hopping is the highest saddle on the lowest route that was found from the adatom's lowest site to a copy of it, less that site's energy. A structure counts as rearranged, and not as a site, if an atom of the slab has left its place, or if the adatom lies over 2 Å below where it would touch the slab from above (by covalent radii).", "energies_eV": {"barrier for hopping, in the easiest direction": {"r²SCAN+rVV10": 0.16, "rev-vdW-DF2": 0.127, "PBEsol": 0.084, "HSE06": 0.148}, "adsorption energy": {"r²SCAN+rVV10": -1.11, "rev-vdW-DF2": -1.165, "PBEsol": -1.124, "HSE06+D3(BJ)": -1.31}}, "agreement_between_methods": ["The barrier for hopping spans 0.076 eV among these 4 methods, or 59% of their mean size.", "The adsorption energy spans 0.200 eV among these 4 methods, or 17% of their mean size.", "They agree on the sign of each energy that more than one of them gives."], "rates_per_second": {"about": "At 25, 100, 250 and 400 °C, for crossing one copy of that saddle from the site that its barrier counts from, by transition-state theory with no tunnelling or recrossing. The prefactors haven't been checked against measurements, and an error of 0.1 eV in a barrier changes a rate 49-fold at 25 °C and 5.6-fold at 400 °C.", "hopping, in the easiest direction": {"prefactor": "6.2e12, 7.8e12, 1.1e13, 1.4e13 (assumed to be kT/h, so these rates may be tenfold off or more)", "note": "The barrier is under 3 kT from 100 °C in PBEsol, and from 250 °C in rev-vdW-DF2, and from 400 °C in r²SCAN+rVV10 and HSE06. The motion is then no longer by separate hops, and the rate is only a scale.", "r²SCAN+rVV10": "1.2e10, 5.4e10, 3.1e11, 8.9e11", "rev-vdW-DF2": "4.4e10, 1.5e11, 6.5e11, 1.6e12", "PBEsol": "2.4e11, 5.7e11, 1.7e12, 3.3e12", "HSE06": "2.0e10, 7.8e10, 4.1e11, 1.1e12", "fastest_over_slowest": "19, 11, 5.4, 3.7"}}, "routes_in_r²SCAN+rVV10": {"barrier for hopping, in the easiest direction": "Routes of this height span the whole plane. On the corrected potential one of them has 1 move, of 3.2 Å, and advances by (-3.2, 0.0) Å."}, "sites_and_saddles_in_r²SCAN+rVV10": {"lowest site": {"place": "the site above S", "nearest_neighbours_A": "1 S at 2.63", "height_over_the_clean_slab's_outermost_atom_A": 2.61, "most_displaced_atom_of_the_slab": "Mo, by 0.03 Å", "adatom's_Bader_charge_e": 0.34, "adatom's_Hirshfeld_moment_muB": 1.32, "cell's_moment_muB": 2.0, "highest_filled_and_lowest_empty_level_at_the_sampled_k_points_from_the_vacuum_eV": {"r²SCAN+rVV10": [-4.46, -3.82], "HSE06+D3(BJ)": [-4.5, -3.64]}, "atoms_around_the_adatom_A": "Pb 0.00 0.00 0.00; S 0.01 -0.01 -2.63; S -3.15 -0.01 -2.61; S -1.57 2.74 -2.61; S -1.57 -2.75 -2.61; S 1.60 2.74 -2.61; S 1.60 -2.75 -2.61; S 3.18 -0.01 -2.61"}, "saddle of the hop": {"energy_over_the_lowest_site_eV": 0.16, "place": "0.9 Å from a hexagon's centre", "nearest_neighbours_A": "2 S at 2.80", "height_over_the_clean_slab's_outermost_atom_A": 2.35, "most_displaced_atom_of_the_slab": "S, by 0.03 Å", "adatom's_Bader_charge_e": 0.57, "adatom's_Hirshfeld_moment_muB": 0.99, "cell's_moment_muB": 2.0, "highest_filled_and_lowest_empty_level_at_the_sampled_k_points_from_the_vacuum_eV": {"r²SCAN+rVV10": [-4.0, -3.71], "HSE06+D3(BJ)": [-4.06, -3.47]}, "adatom's_rough_share_of_the_motion_along_the_path": 0.85, "atoms_around_the_adatom_A": "Pb 0.00 0.00 0.00; S 1.57 -0.05 -2.32; S -1.57 -0.05 -2.32; S 0.00 2.69 -2.34; S 0.00 -2.81 -2.35; Mo 0.00 -0.99 -3.90"}}, "clean_surface": {"band_edges_on_a_Γ_centred_3x3_mesh_from_the_vacuum_eV": {"r²SCAN+rVV10": [-6.16, -4.39], "HSE06+D3(BJ)": [-6.38, -4.23]}, "the_same_at_the_k_points_of_the_adatom's_runs,_which_can_miss_the_edges": {"r²SCAN+rVV10": [-6.16, -4.21], "HSE06+D3(BJ)": [-6.42, -4.01]}}, "free_atom": {"moment_muB": {"r²SCAN+rVV10": 2.0, "rev-vdW-DF2": 2.0, "PBEsol": 2.0, "HSE06+D3(BJ)": 2.0}, "has_fractional_occupations_in": ["rev-vdW-DF2", "PBEsol"]}, "run_times": ["r²SCAN+rVV10 scan of a sheet's lattice constant in the DFT code (3 atoms): 13 s on 8 vCPUs (AMD EPYC).", "r²SCAN+rVV10 relaxation of a clean slab (48 atoms): 111 s on 16 vCPUs (AMD EPYC).", "search for sites and paths on the learned potential PET-MAD-S v1.6.0 (49 atoms): 116 s on 8 vCPUs (Intel Xeon).", "r²SCAN+rVV10 single points that steer the search in the DFT code, 5 runs (49 atoms): 88 to 153 s each on 16 vCPUs (AMD EPYC, Intel Xeon).", "search for sites and paths on the learned potential PET-MAD-S v1.6.0, corrected to the DFT points so far, 3 runs (49 atoms): 52 to 250 s each on 8 vCPUs (AMD EPYC, Intel Xeon).", "r²SCAN+rVV10 points that settle a minimum, and its search for lower states, in the DFT code (49 atoms): 271 s on 16 vCPUs (AMD EPYC).", "r²SCAN+rVV10 points that settle a saddle, and its search for lower states, in the DFT code (49 atoms): 1,117 s on 16 vCPUs (AMD EPYC).", "r²SCAN+rVV10 single point of a clean slab, with the search for lower states, in the DFT code (48 atoms): 105 s on 16 vCPUs (AMD EPYC).", "r²SCAN+rVV10 states of a free atom in the DFT code (1 atoms): 122 s on 8 vCPUs (AMD EPYC).", "r²SCAN+rVV10 single point of a clean slab, for its band edges, in the DFT code (48 atoms): 6 s on one H200.", "r²SCAN+rVV10 single points for the adatom's vibrations in the DFT code, 2 runs (49 atoms): 302 to 359 s each on 16 vCPUs (Intel Xeon).", "rev-vdW-DF2 scan of a sheet's lattice constant in the DFT code (3 atoms): 16 s on 8 vCPUs (AMD EPYC).", "rev-vdW-DF2 relaxation of a clean slab, 2 runs (48 atoms): 12 to 43 s each on 16 vCPUs (AMD EPYC).", "rev-vdW-DF2 single point of a clean slab, with the search for lower states, in the DFT code (48 atoms): 37 s on 16 vCPUs (AMD EPYC).", "rev-vdW-DF2 states of a free atom in the DFT code (1 atoms): 44 s on 8 vCPUs (AMD EPYC).", "rev-vdW-DF2 points that settle a minimum, and its search for lower states, in the DFT code (49 atoms): 154 s on 16 vCPUs (AMD EPYC).", "rev-vdW-DF2 points that settle a saddle, and its search for lower states, in the DFT code (49 atoms): 410 s on 16 vCPUs (AMD EPYC).", "PBEsol scan of a sheet's lattice constant in the DFT code (3 atoms): 12 s on 8 vCPUs (AMD EPYC).", "PBEsol relaxation of a clean slab, 2 runs (48 atoms): 7 to 41 s each on 16 vCPUs (AMD EPYC).", "PBEsol single point of a clean slab, with the search for lower states, in the DFT code (48 atoms): 29 s on 16 vCPUs (AMD EPYC).", "PBEsol states of a free atom in the DFT code (1 atoms): 67 s on 8 vCPUs (AMD EPYC).", "PBEsol points that settle a minimum, and its search for lower states, in the DFT code (49 atoms): 101 s on 16 vCPUs (AMD EPYC).", "PBEsol points that settle a saddle, and its search for lower states, in the DFT code (49 atoms): 467 s on 16 vCPUs (AMD EPYC).", "HSE06+D3(BJ) single point of a clean slab, with the search for lower states, in the DFT code (48 atoms): 26 s on one H100.", "HSE06+D3(BJ) states of a free atom in the DFT code (1 atoms): 391 s on 8 vCPUs (Intel Xeon).", "HSE06+D3(BJ) single point of a clean slab, for its band edges, in the DFT code (48 atoms): 9 s on one H100.", "HSE06+D3(BJ) single points, with the search for lower states, in the DFT code (49 atoms): 2,016 s on 32 vCPUs (Intel Xeon)."]}